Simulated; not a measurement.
{"formula": "InGa4I5", "space_group": "Immm", "property": "relaxed structure and formation energy", "method": {"name": "r²SCAN+rVV10", "program": "our DFT code"}, "notes": ["A learned potential took the relaxation's first steps, and DFT finished it. No distortion of lower symmetry was looked for, except any that an order of spins or orbitals brings, so the crystal may be unstable against one.", "The values with spin–orbit coupling rest on a further run, with no atom moved. All the others leave it out. In our tests on six compounds, our DFT code and VASP differed by 0.01 eV per atom on average in the coupling's effect on the formation energy.", "The hull is built from a list of measured and predicted phases of these elements, in the same method. Most of those were relaxed by a learned potential and then loosely by DFT, which in a few left the potential's cell as it was.", "A label such as Ga1 counts that element's sites, in the structure's order.", "The formation energy is relative to fcc In, α-Ga and solid I₂.", "Our list of phases has no other structure of this formula, so none was compared.", "The gap of a halide in r²SCAN+rVV10 is typically 25 to 35% too narrow, by our tests."], "structure": {"cell": {"a": 4.623, "b": 6.585, "c": 23.354}, "sites": [["In", "2a", 0, 0, 0], ["Ga", "4i", 0, 0, 0.2031], ["Ga", "4i", 0, 0, 0.3988], ["I", "2d", 0.5, 0, 0.5], ["I", "4j", 0.5, 0, 0.1074], ["I", "4j", 0.5, 0, 0.3024]], "relaxed_in": "r²SCAN+rVV10", "before_relaxation": {"source": "a calculated one from the Alexandria database", "space_group": "Immm", "cell": {"a": 4.72, "b": 6.717, "c": 23.794}, "sites": [["In", "2a", 0, 0, 0], ["Ga", "4i", 0, 0, 0.2026], ["Ga", "4i", 0, 0, 0.3986], ["I", "2d", 0.5, 0, 0.5], ["I", "4j", 0.5, 0, 0.1071], ["I", "4j", 0.5, 0, 0.302]]}}, "values": {"formation_energy_eV_per_atom": -0.304, "energy_above_hull_meV_per_atom": 116, "cohesive_energy_eV_per_atom": 2.51, "band_gap_eV": 1.25, "gap_is_direct": false, "least_direct_gap_eV": 1.31, "density_g_per_cm3": 4.8, "volume_Å3_per_atom": 35.55, "magnetic_order": "none", "formation_energy_with_spin_orbit_eV_per_atom": -0.292, "band_gap_with_spin_orbit_eV": 1.21, "least_direct_gap_with_spin_orbit_eV": 1.26, "dimensions_of_bonding": 3, "is_polar": false, "nearest_neighbours_Å": {"Ga–I": 3.21, "In–I": 3.29}, "neighbours": {"In": "6 I (2 at 3.29 and 4 at 3.41 Å) [InI₆ octahedron, angles 85 to 95°]", "Ga1": "6 I (2 at 3.21, 2 at 3.27 and 2 at 3.30 Å) [GaI₆ octahedron]", "Ga2": "6 I (2 at 3.23, 2 at 3.30 and 2 at 3.31 Å) [GaI₆ octahedron]", "I1": "2 In at 3.29 Å and 4 Ga at 3.31 Å", "I2": "4 Ga (2 at 3.21 and 2 at 3.30 Å) and 2 In at 3.41 Å", "I3": "6 Ga (2 at 3.23, 2 at 3.27 and 2 at 3.30 Å)"}, "lowest_mixture_of_other_formulas": [{"formula": "InGaI3", "space_group": "P2_1/c", "share_of_atoms": 0.5, "formation_energy_eV_per_atom": -0.542, "structure_is_from": "OQMD"}, {"formula": "GaI2", "space_group": "C2/m", "share_of_atoms": 0.3, "formation_energy_eV_per_atom": -0.499, "structure_is_by_analogy": true}, {"formula": "Ga", "share_of_atoms": 0.2}], "energy_above_that_mixture_meV_per_atom": 116}, "notes_on_the_results": {"notes": ["Through its 6 I, In shares edges with 2 In and 10 Ga, and corners with 2 In (In–I–In 180°) and 4 Ga. Through its 6 I, Ga1 shares edges with 1 In and 11 Ga, and corners with 2 In and 4 Ga (Ga–I–Ga 176 to 179°). Through its 6 I, Ga2 shares edges with 4 In and 8 Ga, and corners with 6 Ga (Ga–I–Ga 175 to 180°).", "The GaI₂ in the mixture lies 15 meV per atom below a measured form, which is in space group R3c (COD 1537330).", "No moments survive from a start with parallel spins.", "The band gap is indirect, from the zone-boundary point k = (0, 0.5, 0.5) to the zone-boundary point k = (0.5, 0.5, 0). The least direct gap lies at the zone-boundary point k = (0.5, 0.5, 0). Here k is in the reciprocal axes of the conventional cell."], "on_the_method": {"known_error": "On compounds with a large volume per atom in our tests, it missed measured formation enthalpies by 0.06 eV per atom and volumes by 1.7% on average. Its competing phases and elements may have used any of our builds. Put on one zero, their energies agreed within 0.13 meV per atom in nine of ten, but about one magnetic run in fifty ended in another state."}}, "run_times": {"relaxation_and_ground_state": ["The learned potential PET-MAD, first guess at the structure, which DFT may not use (10 atoms): 15 s on 4 vCPUs (AMD EPYC).", "Our DFT code, r²SCAN+rVV10 single point, 2 runs (10 atoms): 10 s (15 k-points) and 11 s (25 k-points, spin-polarised) on 4 vCPUs (Intel Xeon).", "Our DFT code, r²SCAN+rVV10 relaxation (10 atoms, 25 k-points, 6 steps): 30 s on 4 vCPUs (Intel Xeon).", "Our DFT code, r²SCAN+rVV10 relaxation (10 atoms, 120 k-points, 2 steps): 7 s on 16 vCPUs (Intel Xeon).", "Our DFT code, r²SCAN+rVV10 single point with band energies (10 atoms, 25 k-points, bands at 59 k-points): 11 s on 16 vCPUs (Intel Xeon).", "Our DFT code, r²SCAN+rVV10 single point with band energies (10 atoms, 25 k-points, bands at 35 k-points): 28 s on 4 vCPUs (Intel Xeon).", "Our DFT code, r²SCAN+rVV10+SOC single point with band energies (10 atoms, 15 k-points, bands at 7 k-points): 13 s on 16 vCPUs (Intel Xeon).", "Together these used 15 vCPU-minutes."]}}